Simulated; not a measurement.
{"formula": "Y2S3", "space_group": "Pnma", "property": "point defect", "of": {"defect": "La on Y's site", "site": ["Y", "4c", 0.1916, 0.25, 0.5046]}, "method": {"name": "r²SCAN supercell at one k-point, searched from several starting structures in PBEsol, corrected for its size, and set against HSE06's band edges", "program": "VASP 6.6.1, with our DFT code for the band edges and the permittivity, and pydefect 0.10.1 for the correction"}, "notes": ["Where La has a partly filled d or f shell, its levels are less sure, since r²SCAN misplaces such a shell.", "An electron that might trap itself beside it wasn't sought. This La has no valence electron left to give once the defect's charge is 0, so at +2 the further holes are on the host's atoms. Only the nearest neighbours are listed, so longer bonds may be left out.", "The remaining notes are on the crystal's structure and ground state.", "A real form can lie above another if it is made at high pressure or temperature. DFT can also misrank two forms, as r²SCAN puts rutile above anatase, and hcp Co above bcc."], "caution": "Some of these results are doubtful; see the notes after them.", "structure": {"cell": {"a": 10.638, "b": 3.872, "c": 10.512}, "sites": [["Y", "4c", 0.0099, 0.25, 0.1869], ["Y", "4c", 0.1916, 0.25, 0.5046], ["S", "4c", 0.1188, 0.25, 0.9445], ["S", "4c", 0.273, 0.25, 0.1949], ["S", "4c", 0.4535, 0.25, 0.8729]], "relaxed_in": "r²SCAN", "starting_structure": "a calculated one from the Materials Project"}, "values": {"host_band_gap_eV": 1.45, "stable_charges": [0], "further_charges_may_be_stable": true, "transition_levels": [], "formation_energy_with_fermi_level_at_valence_band_top_eV": {"0": 0.39}, "formation_energy_with_fermi_level_in_mid_gap_eV": 0.39, "growth_for_these_energies": {"favours_the_defect": "most", "chemical_potentials_from_elements_at_0_K_eV": {"La": -3.23, "Y": -2.62}, "in_equilibrium_with": ["solid LaY₃S₆ from the Materials Project"]}}, "ground_state": {"method": "r²SCAN", "program": "our DFT code", "energy_above_hull_meV_per_atom": 17, "magnetic_order": "none"}, "notes_on_the_results": {"notes": ["Charges from +2 to −2 were calculated, in a supercell of 60 atoms whose images lie 10.5 Å apart. There, at one mean-value k-point, away from Γ, VASP relaxed 17 defect structures with PBEsol, and then, with r²SCAN, the best at each charge that the defect held. A relaxation stops, often at its first step in the second functional, once it is predicted to gain under 4 meV more in the first or 8 meV in the second, and that gain is counted. One that runs out of steps may have up to 50 meV left. The size correction (after Kumagai and Oba) uses a static permittivity of 16.5 to 18.2 by axis. Of two sites it is on the one that is lowest at a charge of 0, by 0.25 eV in PBEsol. Its other charges were started only there, and on another site its levels may differ.", "Aligned by the mean electrostatic potential, HSE06's valence-band top lies 0.37 eV below r²SCAN's, and its conduction-band bottom 0.08 eV above r²SCAN's, whose gap is 1.00 eV with the supercell's settings. Unless it is said below, a deep level stays put while those edges move, so its depth changes by that edge's shift.", "At a charge of 0, it has 8 S at 2.91 to 3.34 Å, where Y had 8 S at 2.81 to 3.37 Å. At a charge of +2, it has 8 S at 2.78 to 3.18 Å, where Y had 8 S at 2.81 to 3.37 Å, and two S have formed a bond of 2.13 Å.", "These further numbers aren't settled. With a calculated band mass of 0.47 free-electron masses, a hydrogen-like model would bind the electron at a charge of +1 by roughly 0.087 eV.", "At a charge of +2, but for the move of the valence-band top to HSE06's, holes are bound hardly more deeply than in the perfect crystal, if at all, and may lie on the host. So that charge isn't counted. Whether a charge more positive than 0 is stable isn't known, since that turns on an energy that this method can't give.", "These numbers aren't settled, and are only for information. With the Fermi level at the valence-band top, the formation energy came out at 0.38 eV at a charge of +2. Counted from the valence-band top, the runs put the level (+2/0) at 0.00 eV.", "The remaining notes are on the crystal's structure and ground state.", "The crystal lies 17 meV per atom above another structure of this formula, one built by analogy with a form of Tm₂S₃, in space group Ia-3.", "Another structure of this formula, a measured one (COD 4030479) in space group P2_1/m, lies 7 meV per atom below the crystal.", "At its size, the gap in r²SCAN is typically 20 to 40% too narrow, by our tests, and can be under half the real one."], "on_the_method": {"known_error": "This sort of defect wasn't checked systematically, but donors' levels deeper than 0.1 eV were 0.4 eV from measured ones on average, and anion vacancies' 0.6 eV; formation energies were 0.5 eV off for Schottky and Frenkel pairs, nearly all in halides, and a like calculation of neutral oxygen vacancies was 0.8 eV off."}}, "run_times": {"this_property": ["Our DFT code, r²SCAN single point (20 atoms, 24 k-points): 11 s on 4 vCPUs (Intel Xeon).", "Our DFT code, HSE06 single point (20 atoms, 32 k-points): 57 s on 32 vCPUs (Intel Xeon).", "Our DFT code, r²SCAN single point with band energies (20 atoms, 48 k-points, bands at 4 k-points): 18 s on 4 vCPUs (Intel Xeon).", "Our DFT code, r²SCAN DFPT Γ-point phonons, permittivity and Born charges with their ground state (20 atoms, 72 k-points, further k-points of its own for the field's response): 2.7 min on 16 vCPUs (AMD EPYC).", "pydefect, finite-size charge corrections, 19 runs: 2 to 6 s each on 4 vCPUs, summing to 65 s.", "Its runs, timed or not, include those on the perfect crystal, and any on an element, but not those behind its hull of competing phases."]}}